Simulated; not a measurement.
{"formula": "Rb2KHg2Cl7", "space_group": "I4/mmm", "property": "Bader charges", "method": {"name": "r²SCAN+rVV10, with Bader's analysis of the density", "program": "our DFT code", "known_error": "In our tests on over 100 crystals, our DFT code's and VASP's mean charges of an element differed by 0.01 e in the median, and by about 0.3 e at most, in perchlorates, where our DFT code's match a calculation with all the electrons."}, "notes": ["Sites are numbered by element in the order of the structure's list, and are given only where an element's atoms differ by 0.05 e or more.", "A Bader charge is not an oxidation state: in a salt it's usually smaller, and in an alloy it also counts how the atoms share the space.", "Our own script averages the atoms' charges, and gives any maximum of the density on a bond between two like atoms of a non-metal or metalloid to those atoms.", "The values leave out spin–orbit coupling."], "caution": "The crystal's structure or ground state is in some doubt; see the notes after the results.", "values": {"mean_charges_e": {"Rb": 0.88, "K": 0.91, "Hg": 0.94, "Cl": -0.65}, "charges_of_unlike_sites_e": {"Cl1": -0.62, "Cl2": -0.69, "Cl3": -0.64}, "mean_basin_volumes_Å3": {"Rb": 29.5, "K": 24.3, "Hg": 18.8, "Cl": 32.9}}, "structure": {"cell": {"a": 5.263, "c": 26.087}, "sites": [["Rb", "4e", 0, 0, 0.1766], ["K", "2a", 0, 0, 0], ["Hg", "4e", 0, 0, 0.3984], ["Cl", "2b", 0, 0, 0.5], ["Cl", "4e", 0, 0, 0.3], ["Cl", "8g", 0, 0.5, 0.0931]], "relaxed_in": "r²SCAN+rVV10", "starting_structure": "a calculated one from the Alexandria database"}, "ground_state": {"method": "r²SCAN+rVV10", "program": "our DFT code", "energy_above_hull_meV_per_atom": 47, "magnetic_order": "none"}, "notes_on_the_results": {"notes": ["The basins leave out 3% of the cell, where the density is under 0.001 electrons per bohr³.", "The remaining notes are on the crystal's structure and ground state.", "At its size, the gap in r²SCAN+rVV10 is typically 20 to 40% too narrow, by our tests, and can be under half the real one."]}, "run_times": {"this_property": ["Our DFT code, r²SCAN+rVV10 single point with Bader charges (12 atoms, 100 k-points): 36 s on 4 vCPUs (Intel Xeon)."]}}